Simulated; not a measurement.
{"formula": "Mn3Ni3Sn2", "space_group": "R3m", "property": "magnetocrystalline anisotropy and orbital moments", "method": {"name": "r²SCAN with spin–orbit coupling, in the projected form, by second variation, summed by tetrahedra", "program": "dft", "known_error": "On 20 ferromagnetic metals in our tests, given their measured structures and orders, it had the measured easy direction for 16 and the anisotropy constant within a factor of two for 10, but another order can reverse its sign. r²SCAN has no unique form for spins that can tilt. On 60 random magnets with small cells, in the DFT code but with smearing, older PAW data and coarser k-meshes, the spin–orbit part in its multicollinear form, which we trust less, differed from the projected form's by a median of 21%, and had the other sign for 6. In the projected form, second variation came within 10% of self-consistent runs for 56 of the 58 of those that had both."}, "notes": ["The anisotropy is for 0 K, and includes the dipolar energy. We haven't tested the orbital moments against measurements.", "The remaining notes are on the crystal's structure and ground state.", "r²SCAN can give a metal moments that are too large, or that the real one lacks, and can choose the wrong order.", "r²SCAN's large moments on Mn made several metals' volumes over 5% too large in our tests."], "caution": "Some of these results are doubtful; see the notes after them.", "structure": {"cell": {"a": 4.32, "c": 21.105}, "sites": [["Mn", "3a", 0, 0, 0], ["Mn", "3a", 0, 0, 0.1299], ["Mn", "3a", 0, 0, 0.5059], ["Ni", "3a", 0, 0, 0.383], ["Ni", "3a", 0, 0, 0.624], ["Ni", "3a", 0, 0, 0.8745], ["Sn", "3a", 0, 0, 0.2579], ["Sn", "3a", 0, 0, 0.7474]], "relaxed_in": "r²SCAN", "starting_structure": "a calculated one from the Alexandria database"}, "values": {"anisotropy_constant_MJ_per_m3": -0.094, "anisotropy_energy_meV_per_magnetic_atom": -0.022, "easy_plane_at_right_angles_to": "c", "direction_is_clear_of_the_k_point_error": true, "orbital_moments_μB": {"spins along c": {"Mn1": 0.016, "Mn2": 0.013, "Mn3": 0.016, "Ni1": 0.005, "Ni2": 0.01, "Ni3": 0.007, "Sn2": -0.003}, "spins along a": {"Mn1": 0.016, "Mn2": 0.012, "Mn3": 0.017, "Ni1": 0.001, "Ni2": 0.006, "Ni3": 0.0, "Sn2": -0.002}}}, "ground_state": {"method": "r²SCAN", "program": "dft", "energy_above_hull_meV_per_atom": 45, "magnetic_order": "antiferromagnetic"}, "notes_on_the_results": {"notes": ["In the calculated order, spins are opposed in all of the Mn2–Mn3 pairs at 2.65 Å and in all of the Mn1–Mn2 pairs at 2.74 Å. An element's sites are numbered as they come in the structure. The real crystal's pattern can be another.", "Spin–orbit coupling is added to the collinear state by second variation. In r²SCAN the spin moments within atomic spheres are Mn1 ±3.90, Mn2 ±3.62, Mn3 ±3.71, Ni1 ±0.06, Ni2 ±0.11, Ni3 ±0.04 μB.", "The spins lie in the plane at right angles to c. Along c they cost 0.0222 meV per magnetic atom more, so K = −0.094 MJ/m³, to within about 0.007 from the k-points and how they are summed.", "In meV per magnetic atom, the energy along a less that along c is made of +0.0083 from spin–orbit coupling in second variation with smearing, −0.0032 from removing the smearing and −0.0273 from the dipolar fields between the atoms (without a sample's shape). Half the change in each element's spin–orbit energy is Mn −0.0150, Ni +0.0019, Sn +0.0202. That splits what two elements cause together equally between them, and would add up to the first part if second order were exact.", "Orbital moments are means over a site's atoms, projected on orthogonalised (Löwdin) atomic orbitals, in second variation, and positive where parallel to the atom's spin.", "The elements' parts nearly cancel, so second variation may be far off a self-consistent result.", "The dipolar part is summed over the spin density of the run without spin–orbit coupling. It leaves out each atom's field on itself, taking an atom to be all the points that lie nearest to it. With touching spheres as the atoms, it would be −0.0276 meV per magnetic atom, in place of −0.0273.", "In its projected form, r²SCAN sees the spin density only along the direction that is being tested, so a tilt of the spins away from that direction has no exchange field.", "The finest k-mesh has 1,568 points. The directions' energies are summed on it by tetrahedra, which have no smearing but converge more slowly with the k-mesh. The density, the spin and orbital moments and the elements' shares have a Gaussian smearing of 0.1 eV. The PAW data and the cutoff, of 528 eV, are the defaults of the DFT code."]}, "run_times": {"this_property": ["r²SCAN single point (16 atoms, 196 k-points, spin-polarised): 44 s on 4 vCPUs (Intel Xeon).", "NumPy and SciPy, dipolar sum over the spin density: 8 s on 4 vCPUs (Intel Xeon).", "r²SCAN single point with force-theorem magnetic anisotropy, continued from the converged state, 2 runs (16 atoms, 196 k-points, spin-polarised): 3.3 min and 11 min (1,568-point k-mesh for the non-self-consistent bands) on 4 vCPUs (Intel Xeon).", "Together these used 62 vCPU-minutes."]}}